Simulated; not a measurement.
{"formula": "VP4O12", "space_group": "C2/c", "property": "band gap", "method": {"name": "HSE06, without phonons or spin–orbit coupling", "program": "dft", "known_error": "In our tests on seven magnetic oxides of Ti or V, HSE06's gap was 0.9 to 2.2 eV wider than the measured one."}, "notes": ["Excitations within a partly filled d shell can absorb light far below this gap.", "The remaining notes are on the crystal's structure and ground state.", "r²SCAN+U can choose the wrong magnetic order, or give one to a crystal that really has none.", "A U can give moments to a compound with one d electron that really has none, as it does the metal SrVO₃, and VO₂, whose ions really pair."], "caution": "The crystal's structure or ground state is in some doubt; see the notes after the results.", "values": {"band_gap_eV": 2.9, "gap_type": "direct", "valence_top_at": "Γ", "conduction_bottom_at": "Γ", "least_direct_gap_eV": 2.9, "sizes_of_the_largest_moments_within_atomic_spheres_μB": {"V": 0.8}}, "structure": {"cell": {"a": 9.256, "b": 13.602, "c": 7.478, "beta": 112.52}, "sites": [["V", "4e", 0, 0.1365, 0.25], ["P", "8f", 0.051, 0.3374, 0.0919], ["P", "8f", 0.1376, 0.0787, 0.6992], ["O", "4e", 0, 0.391, 0.25], ["O", "4e", 0, 0.8743, 0.25], ["O", "8f", -0.063, 0.3467, 0.8961], ["O", "8f", 0.1196, 0.031, 0.1905], ["O", "8f", 0.1072, 0.2341, 0.179], ["O", "8f", 0.144, 0.1259, 0.5211], ["O", "8f", 0.2121, 0.3933, 0.1213]], "relaxed_in": "r²SCAN+U (U = 1 eV on V)", "starting_structure": "a calculated one from the Materials Project"}, "ground_state": {"method": "r²SCAN+U", "program": "dft", "energy_above_hull_meV_per_atom": 29, "band_gap_eV": 1.44, "magnetic_order": "antiferromagnetic", "kind_of_order_is_decided_in_this_method": false}, "notes_on_the_results": {"notes": ["The remaining notes are on the crystal's structure and ground state.", "The crystal's relaxation moved far from the starting structure.", "Another structure of this formula, one from the Materials Project in space group Pbcn, lies 10 meV per atom below the crystal.", "The magnetic order is undecided, since the lowest states are too close to rank with confidence.", "The gap depends on the order: in r²SCAN+U and on the same k-points, another state, with a net moment of 1.0 μB per formula unit, has a gap that is 0.15 eV narrower."]}, "run_times": {"this_property": ["HSE06 single point with band energies (34 atoms, 3×3×3 k-mesh, bands at 7 k-points, spin-polarised): 2.1 min on 16 vCPUs (AMD EPYC)."]}}